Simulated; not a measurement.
{"series": "On fluorides and fluorinated surfaces, a metal atom takes 1 Me₂amd in exchange for the surface's halide", "what_changes": "the surface", "about": "These values are gathered from the members' own records, and the series may have further members that aren't given here. A pair of members is compared in the methods that have both. The methods disagree on it if two put it in opposite orders, each by more than any stated margin, and it's otherwise too close to tell if one is within that margin. Signs are counted likewise. A percentage is null where the mean size is within the margin. Agreement between methods doesn't show that they're right.", "quantities": [{"quantity": "the energy to take up the last ligand from its acid, in eV", "methods_and_checks": ["A model of a step in thermal atomic layer etching. Materials and reagents are varied systematically, so this pair needn't be a known or workable etch. Each value is the energy of its equation's right side less the left, so a large positive one is a very unfavourable step. What isn't in square brackets is a gas. Each gas is the one written molecule, though some would condense or form dimers, as those of Al and Ga do strongly. Plane-wave PAW DFT, with no zero-point terms. Learned potentials proposed the structures, r²SCAN+rVV10 converged them, and any other method is a single point on those. RPBE has no dispersion term, so can put a state that dispersion binds, as it does a large adsorbed molecule, far too high. This sort missed our check against the temperatures at which chlorosilanes and TiCl₄ begin to etch fluoride powders, which tests only an order. Over 17 cases, the energy of an atom's whole removal from one flat face in r²SCAN+rVV10 put 28 of 38 like pairs (74%) in the measured order, where the mark was 75% and chance gives 50%. Those cases rest on seven slabs, and no other ligand or sort of surface was tested. With two or more ligands on the atom, one search alone can miss a far lower form. "], "members": [{"member": "BaF₂(111)", "note": "[surface] + H(Me₂amd) → [Ba with 1 Me₂amd] + HF. Me₂amd is N,N'-dimethylacetamidinate.", "r²SCAN+rVV10": 1.31, "HSE06-D3(BJ)": 1.15, "rev-vdW-DF2": 1.36, "RPBE": 2.02, "ωB97M-V": 1.3}, {"member": "CaF₂(111)", "note": "[surface] + H(Me₂amd) → [Ca with 1 Me₂amd] + HF. Me₂amd is N,N'-dimethylacetamidinate.", "r²SCAN+rVV10": 1.32, "HSE06-D3(BJ)": 1.16, "rev-vdW-DF2": 1.37, "RPBE": 2.0, "ωB97M-V": 1.32}, {"member": "CdF₂(111)", "note": "[surface] + H(Me₂amd) → [Cd with 1 Me₂amd] + HF. Me₂amd is N,N'-dimethylacetamidinate. By a learned potential, the surface with 1 Me₂amd on its Cd atom and 1 F fewer is metastable by about 0.4 eV.", "r²SCAN+rVV10": 0.15, "HSE06-D3(BJ)": 0.09, "rev-vdW-DF2": 0.16, "RPBE": 1.08, "ωB97M-V": 0.19}, {"member": "CrF₃(01-12) at its fivefold site", "note": "[surface] + H(Me₂amd) → [Cr with 1 Me₂amd] + HF. Me₂amd is N,N'-dimethylacetamidinate. HSE06-D3(BJ) and rev-vdW-DF2 are less sure here. Its own record lists a doubt.", "r²SCAN+rVV10": -1.64, "HSE06-D3(BJ)": -1.19, "rev-vdW-DF2": -1.53, "RPBE": -0.27}, {"member": "GaF₃(01-12) at its fivefold site", "note": "[surface] + H(Me₂amd) → [Ga with 1 Me₂amd] + HF. Me₂amd is N,N'-dimethylacetamidinate.", "r²SCAN+rVV10": -1.57, "HSE06-D3(BJ)": -1.48, "rev-vdW-DF2": -1.42, "RPBE": -0.29, "ωB97M-V": -1.61}, {"member": "GaF₃(01-12) at its sixfold site", "note": "[surface] + H(Me₂amd) → [Ga with 1 Me₂amd] + HF. Me₂amd is N,N'-dimethylacetamidinate.", "r²SCAN+rVV10": -1.57, "HSE06-D3(BJ)": -1.48, "rev-vdW-DF2": -1.42, "RPBE": -0.28, "ωB97M-V": -1.61}, {"member": "GaN(0001), with three F for every four top Ga atoms", "note": "[surface] + H(Me₂amd) → [Ga with 1 Me₂amd] + HF. With 1 Me₂amd, 5 of the surface's own F have gone to new sites, and that state's energy includes this, on which the methods can differ much. Me₂amd is N,N'-dimethylacetamidinate. Its own record lists a doubt.", "r²SCAN+rVV10": -1.99, "HSE06-D3(BJ)": -2.28, "rev-vdW-DF2": -1.79, "ωB97M-V": -2.09}, {"member": "HfF₄(-111)", "note": "[surface] + H(Me₂amd) → [Hf with 1 Me₂amd] + HF. Me₂amd is N,N'-dimethylacetamidinate. This slab ends otherwise than ZrF₄'s of the same face, with two terminal F on the site for one, so their difference isn't the element's.", "r²SCAN+rVV10": -0.58, "HSE06-D3(BJ)": -0.64, "rev-vdW-DF2": -0.45, "RPBE": 0.35, "ωB97M-V": -0.63}, {"member": "HfF₄(100)", "note": "[surface] + H(Me₂amd) → [Hf with 1 Me₂amd] + HF. Me₂amd is N,N'-dimethylacetamidinate.", "r²SCAN+rVV10": -0.48, "HSE06-D3(BJ)": -0.52, "RPBE": 0.61, "ωB97M-V": -0.57}, {"member": "HfF₄(100) with one added HfF₄ unit", "note": "[surface] + H(Me₂amd) → [Hf with 1 Me₂amd] + HF. It starts from a rebuilt surface, 0.09 eV below the prepared one in r²SCAN+rVV10, in which the Hf atom has 6 F as neighbours. HSE06-D3(BJ), rev-vdW-DF2 and above all RPBE put the prepared surface below the rebuilt one, which shifts their values wherever only one side is rebuilt. Me₂amd is N,N'-dimethylacetamidinate.", "r²SCAN+rVV10": -0.51, "ωB97M-V": -0.57}, {"member": "InF₃(01-12)", "note": "[surface] + H(Me₂amd) → [In with 1 Me₂amd] + HF. Me₂amd is N,N'-dimethylacetamidinate.", "r²SCAN+rVV10": -0.74, "HSE06-D3(BJ)": -0.79, "rev-vdW-DF2": -0.74, "RPBE": 0.12}, {"member": "LaF₃(0001)", "note": "[surface] + H(Me₂amd) → [La with 1 Me₂amd] + HF. Me₂amd is N,N'-dimethylacetamidinate.", "r²SCAN+rVV10": 0.91, "HSE06-D3(BJ)": 0.72, "rev-vdW-DF2": 0.93, "RPBE": 1.75, "ωB97M-V": 0.85}, {"member": "LiF(100)", "note": "[surface] + H(Me₂amd) → [Li with 1 Me₂amd] + HF. Me₂amd is N,N'-dimethylacetamidinate.", "r²SCAN+rVV10": 2.19, "HSE06-D3(BJ)": 1.93, "rev-vdW-DF2": 2.12, "RPBE": 2.5, "ωB97M-V": 2.14}, {"member": "MgF₂(110)", "note": "[surface] + H(Me₂amd) → [Mg with 1 Me₂amd] + HF. Me₂amd is N,N'-dimethylacetamidinate.", "r²SCAN+rVV10": 0.41, "HSE06-D3(BJ)": 0.29, "rev-vdW-DF2": 0.47, "RPBE": 1.29, "ωB97M-V": 0.34}, {"member": "NiF₂(110)", "note": "[surface] + H(Me₂amd) → [Ni with 1 Me₂amd] + HF. Me₂amd is N,N'-dimethylacetamidinate. rev-vdW-DF2 is less sure here.", "r²SCAN+rVV10": -0.93, "HSE06-D3(BJ)": -0.74, "rev-vdW-DF2": -1.08, "RPBE": 0.09, "ωB97M-V": -0.83}, {"member": "ScF₃(100) at its fivefold site", "note": "[surface] + H(Me₂amd) → [Sc with 1 Me₂amd] + HF. Me₂amd is N,N'-dimethylacetamidinate. Its own record lists a doubt.", "r²SCAN+rVV10": -0.22, "HSE06-D3(BJ)": -0.24, "rev-vdW-DF2": -0.08, "RPBE": 0.69, "ωB97M-V": -0.25}, {"member": "ScF₃(100) at its sixfold site", "note": "[surface] + H(Me₂amd) → [Sc with 1 Me₂amd] + HF. Me₂amd is N,N'-dimethylacetamidinate. Its own record lists a doubt.", "r²SCAN+rVV10": -0.22, "HSE06-D3(BJ)": -0.24, "rev-vdW-DF2": -0.08, "RPBE": 0.68, "ωB97M-V": -0.25}, {"member": "SnF₄(001)", "note": "[surface] + H(Me₂amd) → [Sn with 1 Me₂amd] + HF. Me₂amd is N,N'-dimethylacetamidinate.", "r²SCAN+rVV10": -0.8, "HSE06-D3(BJ)": -0.8, "rev-vdW-DF2": -0.76, "RPBE": 0.15}, {"member": "SrF₂(111)", "note": "[surface] + H(Me₂amd) → [Sr with 1 Me₂amd] + HF. Me₂amd is N,N'-dimethylacetamidinate.", "r²SCAN+rVV10": 1.4, "HSE06-D3(BJ)": 1.21, "rev-vdW-DF2": 1.43, "RPBE": 2.01, "ωB97M-V": 1.39}, {"member": "YF₃(010)", "note": "[surface] + H(Me₂amd) → [Y with 1 Me₂amd] + HF. Me₂amd is N,N'-dimethylacetamidinate.", "r²SCAN+rVV10": 0.67, "HSE06-D3(BJ)": 0.56, "rev-vdW-DF2": 0.73, "RPBE": 1.54, "ωB97M-V": 0.67}, {"member": "ZnF₂(110)", "note": "[surface] + H(Me₂amd) → [Zn with 1 Me₂amd] + HF. Me₂amd is N,N'-dimethylacetamidinate.", "r²SCAN+rVV10": -0.58, "HSE06-D3(BJ)": -0.51, "rev-vdW-DF2": -0.51, "RPBE": 0.53, "ωB97M-V": -0.58}, {"member": "ZnF₂(110) with one added ZnF₂ unit", "note": "[surface] + H(Me₂amd) → [Zn with 1 Me₂amd] + HF. Me₂amd is N,N'-dimethylacetamidinate.", "r²SCAN+rVV10": -0.57, "HSE06-D3(BJ)": -0.48, "rev-vdW-DF2": -0.51, "ωB97M-V": -0.6}, {"member": "amorphous AlF₃", "note": "[surface] + H(Me₂amd) → [Al with 1 Me₂amd] + HF. Me₂amd is N,N'-dimethylacetamidinate. Its own record lists a doubt.", "r²SCAN+rVV10": 0.03, "HSE06-D3(BJ)": -0.06, "rev-vdW-DF2": 0.01, "RPBE": 0.42, "ωB97M-V": -0.03}, {"member": "amorphous AlOF", "note": "[surface] + H(Me₂amd) → [Al with 1 Me₂amd] + HF. It starts from a rebuilt surface, 0.21 eV below the prepared one in r²SCAN+rVV10, in which the Al atom has 4 F and 2 O as neighbours. An O and an F have also traded sites about 5 Å from that atom, which gives 0.05 eV of that gain. With 1 Me₂amd, 1 of the surface's own O has changed site. That state's energy includes this, on which the methods can differ much. Me₂amd is N,N'-dimethylacetamidinate. Its own record lists a doubt.", "r²SCAN+rVV10": -0.49, "HSE06-D3(BJ)": -0.63, "rev-vdW-DF2": -0.54, "RPBE": 0.18, "ωB97M-V": -0.59}, {"member": "amorphous Al₂O₃ with 7.2 F per nm²", "note": "[surface] + H(Me₂amd) → [Al with 1 Me₂amd] + HF. With 1 Me₂amd, the Al atom has moved 2.7 Å from its site. Me₂amd is N,N'-dimethylacetamidinate. The whole face can rebuild to a lower form. Its own record lists a doubt.", "r²SCAN+rVV10": -0.51, "HSE06-D3(BJ)": -0.53, "rev-vdW-DF2": -0.57, "RPBE": -0.01, "ωB97M-V": -0.67}, {"member": "amorphous GaF₃", "note": "[surface] + H(Me₂amd) → [Ga with 1 Me₂amd] + HF. Me₂amd is N,N'-dimethylacetamidinate. Its own record lists a doubt.", "HSE06-D3(BJ)": -0.83, "rev-vdW-DF2": -0.8, "RPBE": -0.3, "ωB97M-V": -0.79}, {"member": "amorphous HfF₄", "note": "[surface] + H(Me₂amd) → [Hf with 1 Me₂amd] + HF. Me₂amd is N,N'-dimethylacetamidinate. Its own record lists a doubt.", "r²SCAN+rVV10": -0.55, "rev-vdW-DF2": -0.42, "RPBE": 0.34, "ωB97M-V": -0.59}, {"member": "amorphous HfO₂ with 6.7 F per nm²", "note": "[surface] + H(Me₂amd) → [Hf with 1 Me₂amd] + HF. It starts from a rebuilt surface, 0.21 eV below the prepared one in r²SCAN+rVV10, in which the Hf atom has 5 F and 1 O as neighbours. An O and an F beside that atom have traded sites. Me₂amd is N,N'-dimethylacetamidinate. The whole face can rebuild to a lower form. Its own record lists a doubt.", "r²SCAN+rVV10": -0.09, "HSE06-D3(BJ)": -0.18, "rev-vdW-DF2": 0.01, "RPBE": 0.99, "ωB97M-V": -0.19}, {"member": "amorphous SiO₂ with 4.1 F per nm²", "note": "[surface] + H(Me₂amd) → [Si with 1 Me₂amd] + HF. Me₂amd is N,N'-dimethylacetamidinate. By a learned potential, the surface with 1 Me₂amd on its Si atom and 1 F fewer is metastable by about 0.4 eV. The whole face can rebuild to a lower form. Its own record lists a doubt.", "r²SCAN+rVV10": 0.53, "HSE06-D3(BJ)": 0.36, "rev-vdW-DF2": 0.45, "RPBE": 1.07}, {"member": "fluorinated anatase TiO₂(101), with 10.3 F per nm²", "note": "[surface] + H(Me₂amd) → [Ti with 1 Me₂amd] + HF. Me₂amd is N,N'-dimethylacetamidinate.", "r²SCAN+rVV10": 0.25, "HSE06-D3(BJ)": 0.22, "rev-vdW-DF2": 0.28, "RPBE": 1.17}, {"member": "fluorinated bixbyite In₂O₃(111), with 3.4 F per nm²", "note": "[surface] + H(Me₂amd) → [In with 1 Me₂amd] + HF. Me₂amd is N,N'-dimethylacetamidinate. By a learned potential, the surface with 1 Me₂amd on its In atom and 1 F fewer is metastable by about 0.5 eV.", "r²SCAN+rVV10": 0.1, "HSE06-D3(BJ)": -0.02, "rev-vdW-DF2": 0.19, "RPBE": 1.24, "ωB97M-V": 0.0}, {"member": "fluorinated monoclinic HfO₂(-111), with 18.3 F per nm²", "note": "[surface] + H(Me₂amd) → [Hf with 1 Me₂amd] + HF. It starts from a rebuilt surface, 1.19 eV below the prepared one in r²SCAN+rVV10, in which the Hf atom has already come out onto the surface, 6.3 Å from its site, and has 6 F as neighbours. An O and an F have also traded sites 8 Å from that atom, which gives 0.2 eV of that gain. With 1 Me₂amd, 1 of the surface's own O has changed site. That state's energy includes this, on which the methods can differ much. With 1 Me₂amd, the Hf atom has moved 6.3 Å from its place in the rebuilt surface. Me₂amd is N,N'-dimethylacetamidinate. The whole face can rebuild to a lower form. Its own record lists a doubt.", "r²SCAN+rVV10": -0.5, "HSE06-D3(BJ)": -0.5, "rev-vdW-DF2": -0.2, "RPBE": 1.2, "ωB97M-V": -0.59}, {"member": "fluorinated monoclinic ZrO₂(-111), with 18.0 F per nm²", "note": "[surface] + H(Me₂amd) → [Zr with 1 Me₂amd] + HF. It starts from a rebuilt surface, 0.85 eV below the prepared one in r²SCAN+rVV10, in which the Zr atom has already come out onto the surface, 6.4 Å from its site, and has 6 F as neighbours. An O and an F have also traded sites 8 Å from that atom, which gives 0.2 eV of that gain. With 1 Me₂amd, 1 of the surface's own O has changed site. That state's energy includes this, on which the methods can differ much. With 1 Me₂amd, the Zr atom has moved 6.4 Å from its place in the rebuilt surface. Me₂amd is N,N'-dimethylacetamidinate. The whole face can rebuild to a lower form. Its own record lists a doubt.", "r²SCAN+rVV10": -0.4, "HSE06-D3(BJ)": -0.51, "rev-vdW-DF2": -0.18, "RPBE": 1.21, "ωB97M-V": -0.53}, {"member": "fluorinated rutile SnO₂(110), with 9.3 F per nm²", "note": "[surface] + H(Me₂amd) → [Sn with 1 Me₂amd] + HF. Me₂amd is N,N'-dimethylacetamidinate. Its own record lists a doubt.", "r²SCAN+rVV10": -0.25, "HSE06-D3(BJ)": -0.28, "rev-vdW-DF2": -0.21, "RPBE": 1.05}, {"member": "fluorinated wurtzite ZnO(10-10), with 11.9 F per nm²", "note": "[surface] + H(Me₂amd) → [Zn with 1 Me₂amd] + HF. With 1 Me₂amd, 1 of the surface's own O has changed site. That state's energy includes this, on which the methods can differ much. With 1 Me₂amd, the Zn atom has moved 4.6 Å from its site, and is already partly removed. Me₂amd is N,N'-dimethylacetamidinate. The whole face can rebuild to a lower form.", "r²SCAN+rVV10": -0.76, "HSE06-D3(BJ)": -0.68, "rev-vdW-DF2": -0.6, "RPBE": 0.37, "ωB97M-V": -0.75}, {"member": "fluorinated α-Al₂O₃(0001), with 10.2 F per nm²", "note": "[surface] + H(Me₂amd) → [Al with 1 Me₂amd] + HF. It starts from a rebuilt surface, 0.97 eV below the prepared one in r²SCAN+rVV10, in which the Al atom has moved 5.5 Å and has 3 F and 3 O as neighbours. Me₂amd is N,N'-dimethylacetamidinate. Its own record lists a doubt.", "r²SCAN+rVV10": -1.33, "HSE06-D3(BJ)": -1.48, "rev-vdW-DF2": -1.23, "RPBE": -0.55, "ωB97M-V": -1.4}, {"member": "fluorinated α-Al₂O₃(0001), with 15.3 F per nm²", "note": "[surface] + H(Me₂amd) → [Al with 1 Me₂amd] + HF. With 1 Me₂amd, 1 of the surface's own O has changed site. That state's energy includes this, on which the methods can differ much. With 1 Me₂amd, the Al atom has moved 2.5 Å from its site, and is already partly removed. Me₂amd is N,N'-dimethylacetamidinate. Its own record lists a doubt.", "r²SCAN+rVV10": 1.94, "HSE06-D3(BJ)": 1.79, "rev-vdW-DF2": 1.62, "RPBE": 1.49, "ωB97M-V": 1.81}, {"member": "fluorinated β-Ga₂O₃(010), with 11.6 F per nm²", "note": "[surface] + H(Me₂amd) → [Ga with 1 Me₂amd] + HF. Me₂amd is N,N'-dimethylacetamidinate. The whole face can rebuild to a lower form.", "r²SCAN+rVV10": -1.38, "HSE06-D3(BJ)": -1.44, "rev-vdW-DF2": -1.26, "RPBE": -0.37, "ωB97M-V": -1.43}, {"member": "α-AlF₃(01-12) at its fivefold site", "note": "[surface] + H(Me₂amd) → [Al with 1 Me₂amd] + HF. Me₂amd is N,N'-dimethylacetamidinate.", "r²SCAN+rVV10": -0.99, "HSE06-D3(BJ)": -0.95, "rev-vdW-DF2": -0.85, "RPBE": 0.17, "ωB97M-V": -1.04}, {"member": "α-AlF₃(01-12) at its sixfold site", "note": "[surface] + H(Me₂amd) → [Al with 1 Me₂amd] + HF. Me₂amd is N,N'-dimethylacetamidinate.", "r²SCAN+rVV10": -0.95, "HSE06-D3(BJ)": -0.92, "RPBE": 0.23, "ωB97M-V": -1.0}, {"member": "α-AlF₃(01-12) with one added AlF₃ unit", "note": "[surface] + H(Me₂amd) → [Al with 1 Me₂amd] + HF. Me₂amd is N,N'-dimethylacetamidinate. By a learned potential, the surface with 1 Me₂amd on its Al atom and 1 F fewer is metastable by about 0.7 eV.", "r²SCAN+rVV10": 0.02, "HSE06-D3(BJ)": -0.02, "rev-vdW-DF2": -0.02, "RPBE": 0.72, "ωB97M-V": -0.06}, {"member": "α-AlF₃(11-20)", "note": "[surface] + H(Me₂amd) → [Al with 1 Me₂amd] + HF. Me₂amd is N,N'-dimethylacetamidinate.", "r²SCAN+rVV10": -0.91, "HSE06-D3(BJ)": -0.9, "rev-vdW-DF2": -0.78, "RPBE": 0.09, "ωB97M-V": -0.96}, {"member": "α-cristobalite SiO₂(101) with 4.9 F per nm²", "note": "[surface] + H(Me₂amd) → [Si with 1 Me₂amd] + HF. Me₂amd is N,N'-dimethylacetamidinate.", "r²SCAN+rVV10": 0.78, "HSE06-D3(BJ)": 0.61, "rev-vdW-DF2": 0.72, "RPBE": 1.35}, {"member": "β-PbF₂(111)", "note": "[surface] + H(Me₂amd) → [Pb with 1 Me₂amd] + HF. With 1 Me₂amd, 1 of the surface's own F has gone to a new site, and that state's energy includes this, on which the methods can differ much. Me₂amd is N,N'-dimethylacetamidinate. With a first anionic ligand this site rebuilds locally, which in three cases gained only 0.1 to 0.2 eV in r²SCAN+rVV10. The other methods probably differ mostly over that, and not over the exchange. The vacancy rebuilds likewise. The whole face can rebuild to a lower form. Its own record lists a doubt.", "r²SCAN+rVV10": 0.69, "HSE06-D3(BJ)": 0.88, "rev-vdW-DF2": 1.24, "RPBE": 2.46, "ωB97M-V": 0.74}, {"member": "β-Si₃N₄(0001) with 6.0 F and 6.0 NH per nm²", "note": "[surface] + H(Me₂amd) → [Si with 1 Me₂amd] + HF. Me₂amd is N,N'-dimethylacetamidinate. Its own record lists a doubt.", "r²SCAN+rVV10": 1.06, "HSE06-D3(BJ)": 0.9, "rev-vdW-DF2": 1.0, "RPBE": 1.86, "ωB97M-V": 0.93}, {"member": "β-ZrF₄(-111)", "note": "[surface] + H(Me₂amd) → [Zr with 1 Me₂amd] + HF. Me₂amd is N,N'-dimethylacetamidinate.", "r²SCAN+rVV10": -0.19, "HSE06-D3(BJ)": -0.25, "rev-vdW-DF2": -0.09, "ωB97M-V": -0.21}, {"member": "β-ZrF₄(100)", "note": "[surface] + H(Me₂amd) → [Zr with 1 Me₂amd] + HF. Me₂amd is N,N'-dimethylacetamidinate.", "HSE06-D3(BJ)": -0.39, "rev-vdW-DF2": -0.18, "ωB97M-V": -0.39}, {"member": "β-ZrF₄(100) with one added ZrF₄ unit", "note": "[surface] + H(Me₂amd) → [Zr with 1 Me₂amd] + HF. It starts from a rebuilt surface, 0.06 eV below the prepared one in r²SCAN+rVV10, in which the Zr atom has 6 F as neighbours. HSE06-D3(BJ), rev-vdW-DF2 and above all RPBE put the prepared surface below the rebuilt one, which shifts their values wherever only one side is rebuilt. Me₂amd is N,N'-dimethylacetamidinate.", "r²SCAN+rVV10": -0.41, "rev-vdW-DF2": -0.5, "RPBE": -0.3, "ωB97M-V": -0.44}]}, {"quantity": "the energy for the atom to leave with its ligands, in eV", "methods_and_checks": ["A model of a step in thermal atomic layer etching. Materials and reagents are varied systematically, so this pair needn't be a known or workable etch. Each value is the energy of its equation's right side less the left, so a large positive one is a very unfavourable step. What isn't in square brackets is a gas. Each gas is the one written molecule, though some would condense or form dimers, as those of Al and Ga do strongly. Plane-wave PAW DFT, with no zero-point terms. Learned potentials proposed the structures, r²SCAN+rVV10 converged them, and any other method is a single point on those. RPBE has no dispersion term, so can put a state that dispersion binds, as it does a large adsorbed molecule, far too high. This sort missed our check against the temperatures at which chlorosilanes and TiCl₄ begin to etch fluoride powders, which tests only an order. Over 17 cases, the energy of an atom's whole removal from one flat face in r²SCAN+rVV10 put 28 of 38 like pairs (74%) in the measured order, where the mark was 75% and chance gives 50%. Those cases rest on seven slabs, and no other ligand or sort of surface was tested. With two or more ligands on the atom, one search alone can miss a far lower form. "], "members": [{"member": "BaF₂(111)", "note": "[Ba with 1 Me₂amd] → [vacancy] + BaF(Me₂amd).", "r²SCAN+rVV10": 5.32, "HSE06-D3(BJ)": 5.3, "rev-vdW-DF2": 4.78, "RPBE": 3.03, "ωB97M-V": 5.51}, {"member": "CaF₂(111)", "note": "[Ca with 1 Me₂amd] → [vacancy] + CaF(Me₂amd).", "r²SCAN+rVV10": 5.49, "HSE06-D3(BJ)": 5.48, "rev-vdW-DF2": 4.85, "RPBE": 3.12, "ωB97M-V": 5.55}, {"member": "CdF₂(111)", "note": "[Cd with 1 Me₂amd] → [vacancy] + CdF(Me₂amd). By a learned potential, the surface with 1 Me₂amd on its Cd atom and 1 F fewer is metastable by about 0.4 eV.", "r²SCAN+rVV10": 4.48, "HSE06-D3(BJ)": 3.94, "rev-vdW-DF2": 3.52, "RPBE": 1.38, "ωB97M-V": 4.38}, {"member": "CrF₃(01-12) at its fivefold site", "note": "[Cr with 1 Me₂amd] → [vacancy] + CrF₂(Me₂amd). In r²SCAN+rVV10 the vacancy can heal by 1.5 eV. HSE06-D3(BJ) and rev-vdW-DF2 are less sure here. Its own record lists a doubt. ", "r²SCAN+rVV10": 7.54, "HSE06-D3(BJ)": 6.73, "rev-vdW-DF2": 6.14, "RPBE": 3.38}, {"member": "GaF₃(01-12) at its fivefold site", "note": "[Ga with 1 Me₂amd] → [vacancy] + GaF₂(Me₂amd). In r²SCAN+rVV10 the vacancy can heal by 1.1 eV.", "r²SCAN+rVV10": 5.58, "HSE06-D3(BJ)": 4.94, "rev-vdW-DF2": 4.48, "RPBE": 2.07, "ωB97M-V": 5.44}, {"member": "GaF₃(01-12) at its sixfold site", "note": "[Ga with 1 Me₂amd] → [vacancy] + GaF₂(Me₂amd). In r²SCAN+rVV10 the vacancy can heal by 1.0 eV.", "r²SCAN+rVV10": 5.49, "HSE06-D3(BJ)": 4.82, "rev-vdW-DF2": 4.37, "RPBE": 1.84, "ωB97M-V": 5.28}, {"member": "HfF₄(-111)", "note": "[Hf with 1 Me₂amd] → [vacancy] + HfF₃(Me₂amd). This slab ends otherwise than ZrF₄'s of the same face, with two terminal F on the site for one, so their difference isn't the element's.", "r²SCAN+rVV10": 3.74, "HSE06-D3(BJ)": 3.57, "rev-vdW-DF2": 3.04, "RPBE": 1.27, "ωB97M-V": 3.73}, {"member": "HfF₄(100)", "note": "[Hf with 1 Me₂amd] → [vacancy] + HfF₃(Me₂amd).", "r²SCAN+rVV10": 4.33, "HSE06-D3(BJ)": 3.88, "rev-vdW-DF2": 3.24, "ωB97M-V": 4.4}, {"member": "HfF₄(100) with one added HfF₄ unit", "note": "[Hf with 1 Me₂amd] → [vacancy] + HfF₃(Me₂amd). It starts from a rebuilt surface, 0.09 eV below the prepared one in r²SCAN+rVV10, in which the Hf atom has 6 F as neighbours. HSE06-D3(BJ), rev-vdW-DF2 and above all RPBE put the prepared surface below the rebuilt one, which shifts their values wherever only one side is rebuilt.", "r²SCAN+rVV10": 2.92, "HSE06-D3(BJ)": 2.51, "rev-vdW-DF2": 2.13, "RPBE": 0.1, "ωB97M-V": 2.98}, {"member": "InF₃(01-12)", "note": "[In with 1 Me₂amd] → [vacancy] + InF₂(Me₂amd).", "r²SCAN+rVV10": 4.83, "HSE06-D3(BJ)": 4.39, "rev-vdW-DF2": 3.88, "RPBE": 1.86, "ωB97M-V": 4.68}, {"member": "LaF₃(0001)", "note": "[La with 1 Me₂amd] → [vacancy] + LaF₂(Me₂amd).", "r²SCAN+rVV10": 5.79, "HSE06-D3(BJ)": 5.45, "rev-vdW-DF2": 4.79, "RPBE": 1.84, "ωB97M-V": 6.0}, {"member": "LiF(100)", "note": "[Li with 1 Me₂amd] → [vacancy] + Li(Me₂amd).", "r²SCAN+rVV10": 2.4, "HSE06-D3(BJ)": 2.68, "rev-vdW-DF2": 2.14, "RPBE": 1.21, "ωB97M-V": 2.38}, {"member": "MgF₂(110)", "note": "[Mg with 1 Me₂amd] → [vacancy] + MgF(Me₂amd). In r²SCAN+rVV10 the vacancy can heal by 1.0 eV.", "r²SCAN+rVV10": 5.72, "HSE06-D3(BJ)": 5.53, "rev-vdW-DF2": 4.93, "RPBE": 3.13, "ωB97M-V": 5.56}, {"member": "NiF₂(110)", "note": "[Ni with 1 Me₂amd] → [vacancy] + NiF(Me₂amd). In r²SCAN+rVV10 the vacancy can heal by 0.9 eV. HSE06-D3(BJ) and rev-vdW-DF2 are less sure here.", "r²SCAN+rVV10": 5.98, "HSE06-D3(BJ)": 5.37, "rev-vdW-DF2": 4.63, "RPBE": 2.27, "ωB97M-V": 5.96}, {"member": "ScF₃(100) at its fivefold site", "note": "[Sc with 1 Me₂amd] → [vacancy] + ScF₂(Me₂amd). In r²SCAN+rVV10 the vacancy can heal by 0.5 eV. Its own record lists a doubt.", "r²SCAN+rVV10": 5.16, "HSE06-D3(BJ)": 5.6, "rev-vdW-DF2": 4.79, "RPBE": 3.97, "ωB97M-V": 5.23}, {"member": "ScF₃(100) at its sixfold site", "note": "[Sc with 1 Me₂amd] → [vacancy] + ScF₂(Me₂amd). Its own record lists a doubt.", "r²SCAN+rVV10": 4.69, "HSE06-D3(BJ)": 5.15, "rev-vdW-DF2": 4.36, "RPBE": 3.61, "ωB97M-V": 4.73}, {"member": "SnF₄(001)", "note": "[Sn with 1 Me₂amd] → [vacancy] + SnF₃(Me₂amd).", "r²SCAN+rVV10": 4.69, "HSE06-D3(BJ)": 4.14, "rev-vdW-DF2": 3.4, "RPBE": 0.92}, {"member": "SrF₂(111)", "note": "[Sr with 1 Me₂amd] → [vacancy] + SrF(Me₂amd).", "r²SCAN+rVV10": 5.79, "HSE06-D3(BJ)": 5.77, "rev-vdW-DF2": 5.2, "RPBE": 3.55, "ωB97M-V": 5.85}, {"member": "YF₃(010)", "note": "[Y with 1 Me₂amd] → [vacancy] + YF₂(Me₂amd).", "r²SCAN+rVV10": 5.89, "HSE06-D3(BJ)": 5.34, "rev-vdW-DF2": 4.88, "RPBE": 2.13, "ωB97M-V": 5.97}, {"member": "ZnF₂(110)", "note": "[Zn with 1 Me₂amd] → [vacancy] + ZnF(Me₂amd). In r²SCAN+rVV10 the vacancy can heal by 0.7 eV.", "r²SCAN+rVV10": 4.46, "HSE06-D3(BJ)": 3.91, "rev-vdW-DF2": 3.53, "RPBE": 1.33, "ωB97M-V": 4.29}, {"member": "ZnF₂(110) with one added ZnF₂ unit", "note": "[Zn with 1 Me₂amd] → [vacancy] + ZnF(Me₂amd).", "r²SCAN+rVV10": 2.98, "HSE06-D3(BJ)": 2.45, "rev-vdW-DF2": 2.22, "RPBE": 0.11, "ωB97M-V": 2.87}, {"member": "amorphous AlF₃", "note": "[Al with 1 Me₂amd] → [vacancy] + AlF₂(Me₂amd). Its own record lists a doubt.", "r²SCAN+rVV10": 3.94, "HSE06-D3(BJ)": 3.51, "rev-vdW-DF2": 3.32, "RPBE": 1.75, "ωB97M-V": 3.84}, {"member": "amorphous AlOF", "note": "[Al with 1 Me₂amd] → [vacancy] + AlF₂(Me₂amd). It starts from a rebuilt surface, 0.21 eV below the prepared one in r²SCAN+rVV10, in which the Al atom has 4 F and 2 O as neighbours. An O and an F have also traded sites about 5 Å from that atom, which gives 0.05 eV of that gain. With 1 Me₂amd, 1 of the surface's own O has changed site. That state's energy includes this, on which the methods can differ much. Around the vacancy, 1 of the surface's own O has changed site. That state's energy includes this, on which the methods can differ much. In r²SCAN+rVV10 the vacancy can heal by 0.8 eV. Its own record lists a doubt.", "r²SCAN+rVV10": 5.65, "HSE06-D3(BJ)": 5.39, "rev-vdW-DF2": 4.77, "RPBE": 2.36, "ωB97M-V": 5.6}, {"member": "amorphous Al₂O₃ with 7.2 F per nm²", "note": "[Al with 1 Me₂amd] → [vacancy] + AlF₂(Me₂amd). With 1 Me₂amd, the Al atom has moved 2.7 Å from its site. The whole face can rebuild to a lower form. Its own record lists a doubt.", "r²SCAN+rVV10": 3.41, "HSE06-D3(BJ)": 3.27, "rev-vdW-DF2": 2.98, "RPBE": 1.51, "ωB97M-V": 3.43}, {"member": "amorphous GaF₃", "note": "[Ga with 1 Me₂amd] → [vacancy] + GaF₂(Me₂amd). In r²SCAN+rVV10 the vacancy can heal by 0.1 eV. Its own record lists a doubt.", "r²SCAN+rVV10": 3.13, "HSE06-D3(BJ)": 2.84, "rev-vdW-DF2": 2.59, "RPBE": 1.48, "ωB97M-V": 3.05}, {"member": "amorphous HfF₄", "note": "[Hf with 1 Me₂amd] → [vacancy] + HfF₃(Me₂amd). Its own record lists a doubt.", "r²SCAN+rVV10": 3.74, "HSE06-D3(BJ)": 3.47, "rev-vdW-DF2": 2.89, "ωB97M-V": 3.79}, {"member": "amorphous HfO₂ with 6.7 F per nm²", "note": "[Hf with 1 Me₂amd] → [vacancy] + HfF₃(Me₂amd). It starts from a rebuilt surface, 0.21 eV below the prepared one in r²SCAN+rVV10, in which the Hf atom has 5 F and 1 O as neighbours. An O and an F beside that atom have traded sites. Around the vacancy, 1 of the surface's own O has changed site. That state's energy includes this, on which the methods can differ much. The whole face can rebuild to a lower form. Its own record lists a doubt.", "r²SCAN+rVV10": 4.81, "HSE06-D3(BJ)": 4.58, "rev-vdW-DF2": 3.86, "RPBE": 1.43, "ωB97M-V": 5.0}, {"member": "fluorinated anatase TiO₂(101), with 10.3 F per nm²", "note": "[Ti with 1 Me₂amd] → [vacancy] + TiF₃(Me₂amd). Around the vacancy, 1 of the surface's own O has changed site. That state's energy includes this, on which the methods can differ much.", "r²SCAN+rVV10": 3.65, "HSE06-D3(BJ)": 3.66, "rev-vdW-DF2": 2.94, "RPBE": 0.63}, {"member": "fluorinated bixbyite In₂O₃(111), with 3.4 F per nm²", "note": "[In with 1 Me₂amd] → [vacancy] + InF₂(Me₂amd). By a learned potential, the surface with 1 Me₂amd on its In atom and 1 F fewer is metastable by about 0.5 eV.", "r²SCAN+rVV10": 5.78, "HSE06-D3(BJ)": 5.38, "rev-vdW-DF2": 4.65, "RPBE": 2.13, "ωB97M-V": 5.91}, {"member": "fluorinated monoclinic HfO₂(-111), with 18.3 F per nm²", "note": "[Hf with 1 Me₂amd] → [vacancy] + HfF₃(Me₂amd). It starts from a rebuilt surface, 1.19 eV below the prepared one in r²SCAN+rVV10, in which the Hf atom has already come out onto the surface, 6.3 Å from its site, and has 6 F as neighbours. An O and an F have also traded sites 8 Å from that atom, which gives 0.2 eV of that gain. With 1 Me₂amd, 1 of the surface's own O has changed site. That state's energy includes this, on which the methods can differ much. With 1 Me₂amd, the Hf atom has moved 6.3 Å from its place in the rebuilt surface. The whole face can rebuild to a lower form. Its own record lists a doubt.", "r²SCAN+rVV10": 3.47, "HSE06-D3(BJ)": 3.22, "rev-vdW-DF2": 2.63, "RPBE": 0.28, "ωB97M-V": 3.6}, {"member": "fluorinated monoclinic ZrO₂(-111), with 18.0 F per nm²", "note": "[Zr with 1 Me₂amd] → [vacancy] + ZrF₃(Me₂amd). It starts from a rebuilt surface, 0.85 eV below the prepared one in r²SCAN+rVV10, in which the Zr atom has already come out onto the surface, 6.4 Å from its site, and has 6 F as neighbours. An O and an F have also traded sites 8 Å from that atom, which gives 0.2 eV of that gain. With 1 Me₂amd, 1 of the surface's own O has changed site. That state's energy includes this, on which the methods can differ much. With 1 Me₂amd, the Zr atom has moved 6.4 Å from its place in the rebuilt surface. The whole face can rebuild to a lower form. Its own record lists a doubt.", "r²SCAN+rVV10": 3.36, "HSE06-D3(BJ)": 3.21, "rev-vdW-DF2": 2.62, "RPBE": 0.24, "ωB97M-V": 3.5}, {"member": "fluorinated rutile SnO₂(110), with 9.3 F per nm²", "note": "[Sn with 1 Me₂amd] → [vacancy] + SnF₃(Me₂amd). Its own record lists a doubt.", "r²SCAN+rVV10": 5.54, "HSE06-D3(BJ)": 5.31, "rev-vdW-DF2": 4.27, "RPBE": 1.21}, {"member": "fluorinated wurtzite ZnO(10-10), with 11.9 F per nm²", "note": "[Zn with 1 Me₂amd] → [vacancy] + ZnF(Me₂amd). With 1 Me₂amd, 1 of the surface's own O has changed site. That state's energy includes this, on which the methods can differ much. With 1 Me₂amd, the Zn atom has moved 4.6 Å from its site, and is already partly removed. Around the vacancy, 1 of the surface's own O has changed site. That state's energy includes this, on which the methods can differ much. The whole face can rebuild to a lower form.", "r²SCAN+rVV10": 3.38, "HSE06-D3(BJ)": 3.09, "rev-vdW-DF2": 2.73, "RPBE": 1.07, "ωB97M-V": 3.29}, {"member": "fluorinated α-Al₂O₃(0001), with 10.2 F per nm²", "note": "[Al with 1 Me₂amd] → [vacancy] + AlF₂(Me₂amd). It starts from a rebuilt surface, 0.97 eV below the prepared one in r²SCAN+rVV10, in which the Al atom has moved 5.5 Å and has 3 F and 3 O as neighbours. Its own record lists a doubt.", "r²SCAN+rVV10": 5.37, "HSE06-D3(BJ)": 5.29, "rev-vdW-DF2": 4.76, "RPBE": 3.16, "ωB97M-V": 5.3}, {"member": "fluorinated α-Al₂O₃(0001), with 15.3 F per nm²", "note": "[Al with 1 Me₂amd] → [vacancy] + AlF₂(Me₂amd). With 1 Me₂amd, 1 of the surface's own O has changed site. That state's energy includes this, on which the methods can differ much. With 1 Me₂amd, the Al atom has moved 2.5 Å from its site, and is already partly removed. Its own record lists a doubt.", "r²SCAN+rVV10": 2.5, "HSE06-D3(BJ)": 2.33, "rev-vdW-DF2": 2.03, "RPBE": 0.71, "ωB97M-V": 2.46}, {"member": "fluorinated β-Ga₂O₃(010), with 11.6 F per nm²", "note": "[Ga with 1 Me₂amd] → [vacancy] + GaF₂(Me₂amd). In r²SCAN+rVV10 the vacancy can heal by 1.2 eV. The whole face can rebuild to a lower form.", "r²SCAN+rVV10": 5.61, "HSE06-D3(BJ)": 5.02, "rev-vdW-DF2": 4.57, "RPBE": 2.07, "ωB97M-V": 5.62}, {"member": "α-AlF₃(01-12) at its fivefold site", "note": "[Al with 1 Me₂amd] → [vacancy] + AlF₂(Me₂amd). In r²SCAN+rVV10 the vacancy can heal by 0.7 eV.", "r²SCAN+rVV10": 6.27, "HSE06-D3(BJ)": 5.71, "rev-vdW-DF2": 5.25, "RPBE": 2.82, "ωB97M-V": 6.11}, {"member": "α-AlF₃(01-12) at its sixfold site", "note": "[Al with 1 Me₂amd] → [vacancy] + AlF₂(Me₂amd). In r²SCAN+rVV10 the vacancy can heal by 0.8 eV.", "r²SCAN+rVV10": 6.3, "HSE06-D3(BJ)": 5.74, "rev-vdW-DF2": 5.27, "RPBE": 2.84, "ωB97M-V": 6.13}, {"member": "α-AlF₃(01-12) with one added AlF₃ unit", "note": "[Al with 1 Me₂amd] → [vacancy] + AlF₂(Me₂amd). By a learned potential, the surface with 1 Me₂amd on its Al atom and 1 F fewer is metastable by about 0.7 eV.", "r²SCAN+rVV10": 3.08, "HSE06-D3(BJ)": 2.74, "rev-vdW-DF2": 2.52, "RPBE": 0.84, "ωB97M-V": 2.99}, {"member": "α-AlF₃(11-20)", "note": "[Al with 1 Me₂amd] → [vacancy] + AlF₂(Me₂amd). In r²SCAN+rVV10 the vacancy can heal by 0.9 eV.", "r²SCAN+rVV10": 4.78, "HSE06-D3(BJ)": 4.33, "rev-vdW-DF2": 3.95, "RPBE": 1.89, "ωB97M-V": 4.62}, {"member": "β-PbF₂(111)", "note": "[Pb with 1 Me₂amd] → [vacancy] + PbF(Me₂amd). With 1 Me₂amd, 1 of the surface's own F has gone to a new site, and that state's energy includes this, on which the methods can differ much. With a first anionic ligand this site rebuilds locally, which in three cases gained only 0.1 to 0.2 eV in r²SCAN+rVV10. The other methods probably differ mostly over that, and not over the exchange. The vacancy rebuilds likewise. The whole face can rebuild to a lower form. Its own record lists a doubt.", "r²SCAN+rVV10": 2.21, "HSE06-D3(BJ)": 2.35, "rev-vdW-DF2": 2.18, "ωB97M-V": 2.25}, {"member": "β-ZrF₄(-111)", "note": "[Zr with 1 Me₂amd] → [vacancy] + ZrF₃(Me₂amd).", "r²SCAN+rVV10": 3.23, "HSE06-D3(BJ)": 2.91, "rev-vdW-DF2": 2.46, "RPBE": 0.46, "ωB97M-V": 3.22}, {"member": "β-ZrF₄(100)", "note": "[Zr with 1 Me₂amd] → [vacancy] + ZrF₃(Me₂amd).", "r²SCAN+rVV10": 4.08, "HSE06-D3(BJ)": 3.73, "rev-vdW-DF2": 3.08, "RPBE": 0.44, "ωB97M-V": 4.15}, {"member": "β-ZrF₄(100) with one added ZrF₄ unit", "note": "[Zr with 1 Me₂amd] → [vacancy] + ZrF₃(Me₂amd). It starts from a rebuilt surface, 0.06 eV below the prepared one in r²SCAN+rVV10, in which the Zr atom has 6 F as neighbours. HSE06-D3(BJ), rev-vdW-DF2 and above all RPBE put the prepared surface below the rebuilt one, which shifts their values wherever only one side is rebuilt.", "r²SCAN+rVV10": 2.81, "HSE06-D3(BJ)": 2.42, "rev-vdW-DF2": 2.05, "RPBE": -0.01, "ωB97M-V": 2.83}]}, {"quantity": "the energy of the whole removal from this site, in eV", "methods_and_checks": ["A model of a step in thermal atomic layer etching. Materials and reagents are varied systematically, so this pair needn't be a known or workable etch. Each value is the energy of its equation's right side less the left, so a large positive one is a very unfavourable step. What isn't in square brackets is a gas. Each gas is the one written molecule, though some would condense or form dimers, as those of Al and Ga do strongly. Plane-wave PAW DFT, with no zero-point terms. Learned potentials proposed the structures, r²SCAN+rVV10 converged them, and any other method is a single point on those. RPBE has no dispersion term, so can put a state that dispersion binds, as it does a large adsorbed molecule, far too high. This sort missed our check against the temperatures at which chlorosilanes and TiCl₄ begin to etch fluoride powders, which tests only an order. Over 17 cases, the energy of an atom's whole removal from one flat face in r²SCAN+rVV10 put 28 of 38 like pairs (74%) in the measured order, where the mark was 75% and chance gives 50%. Those cases rest on seven slabs, and no other ligand or sort of surface was tested. With two or more ligands on the atom, one search alone can miss a far lower form. "], "members": [{"member": "BaF₂(111)", "note": "[surface] + H(Me₂amd) → [vacancy] + BaF(Me₂amd) + HF.", "r²SCAN+rVV10": 6.63, "HSE06-D3(BJ)": 6.44, "rev-vdW-DF2": 6.14, "RPBE": 5.05, "ωB97M-V": 6.8}, {"member": "CaF₂(111)", "note": "[surface] + H(Me₂amd) → [vacancy] + CaF(Me₂amd) + HF.", "r²SCAN+rVV10": 6.81, "HSE06-D3(BJ)": 6.64, "rev-vdW-DF2": 6.21, "RPBE": 5.13, "ωB97M-V": 6.87}, {"member": "CdF₂(111)", "note": "[surface] + H(Me₂amd) → [vacancy] + CdF(Me₂amd) + HF.", "r²SCAN+rVV10": 4.64, "HSE06-D3(BJ)": 4.03, "rev-vdW-DF2": 3.68, "RPBE": 2.46, "ωB97M-V": 4.57}, {"member": "CrF₃(01-12) at its fivefold site", "note": "[surface] + H(Me₂amd) → [vacancy] + CrF₂(Me₂amd) + HF. In r²SCAN+rVV10 the vacancy can heal by 1.5 eV. HSE06-D3(BJ) and rev-vdW-DF2 are less sure here. Its own record lists a doubt. ", "r²SCAN+rVV10": 5.91, "HSE06-D3(BJ)": 5.54, "rev-vdW-DF2": 4.61, "RPBE": 3.11}, {"member": "GaF₃(01-12) at its fivefold site", "note": "[surface] + H(Me₂amd) → [vacancy] + GaF₂(Me₂amd) + HF. In r²SCAN+rVV10 the vacancy can heal by 1.1 eV.", "r²SCAN+rVV10": 4.02, "HSE06-D3(BJ)": 3.46, "rev-vdW-DF2": 3.06, "RPBE": 1.77, "ωB97M-V": 3.82}, {"member": "GaF₃(01-12) at its sixfold site", "note": "[surface] + H(Me₂amd) → [vacancy] + GaF₂(Me₂amd) + HF. In r²SCAN+rVV10 the vacancy can heal by 1.0 eV.", "r²SCAN+rVV10": 3.93, "HSE06-D3(BJ)": 3.34, "rev-vdW-DF2": 2.95, "RPBE": 1.55, "ωB97M-V": 3.66}, {"member": "HfF₄(-111)", "note": "[surface] + H(Me₂amd) → [vacancy] + HfF₃(Me₂amd) + HF. This slab ends otherwise than ZrF₄'s of the same face, with two terminal F on the site for one, so their difference isn't the element's.", "r²SCAN+rVV10": 3.15, "HSE06-D3(BJ)": 2.93, "rev-vdW-DF2": 2.59, "RPBE": 1.62, "ωB97M-V": 3.1}, {"member": "HfF₄(100)", "note": "[surface] + H(Me₂amd) → [vacancy] + HfF₃(Me₂amd) + HF.", "r²SCAN+rVV10": 3.84, "HSE06-D3(BJ)": 3.36, "rev-vdW-DF2": 2.93, "RPBE": 1.26, "ωB97M-V": 3.83}, {"member": "HfF₄(100) with one added HfF₄ unit", "note": "[surface] + H(Me₂amd) → [vacancy] + HfF₃(Me₂amd) + HF. It starts from a rebuilt surface, 0.09 eV below the prepared one in r²SCAN+rVV10, in which the Hf atom has 6 F as neighbours. HSE06-D3(BJ), rev-vdW-DF2 and above all RPBE put the prepared surface below the rebuilt one, which shifts their values wherever only one side is rebuilt.", "r²SCAN+rVV10": 2.41, "HSE06-D3(BJ)": 1.74, "rev-vdW-DF2": 1.51, "ωB97M-V": 2.41}, {"member": "InF₃(01-12)", "note": "[surface] + H(Me₂amd) → [vacancy] + InF₂(Me₂amd) + HF.", "r²SCAN+rVV10": 4.09, "HSE06-D3(BJ)": 3.6, "rev-vdW-DF2": 3.14, "RPBE": 1.98, "ωB97M-V": 3.91}, {"member": "LaF₃(0001)", "note": "[surface] + H(Me₂amd) → [vacancy] + LaF₂(Me₂amd) + HF.", "r²SCAN+rVV10": 6.7, "HSE06-D3(BJ)": 6.17, "rev-vdW-DF2": 5.73, "RPBE": 3.59, "ωB97M-V": 6.85}, {"member": "LiF(100)", "note": "[surface] + H(Me₂amd) → [vacancy] + Li(Me₂amd) + HF.", "r²SCAN+rVV10": 4.6, "HSE06-D3(BJ)": 4.61, "rev-vdW-DF2": 4.26, "RPBE": 3.72, "ωB97M-V": 4.53}, {"member": "MgF₂(110)", "note": "[surface] + H(Me₂amd) → [vacancy] + MgF(Me₂amd) + HF. In r²SCAN+rVV10 the vacancy can heal by 1.0 eV.", "r²SCAN+rVV10": 6.13, "HSE06-D3(BJ)": 5.82, "rev-vdW-DF2": 5.41, "RPBE": 4.42, "ωB97M-V": 5.9}, {"member": "NiF₂(110)", "note": "[surface] + H(Me₂amd) → [vacancy] + NiF(Me₂amd) + HF. In r²SCAN+rVV10 the vacancy can heal by 0.9 eV. HSE06-D3(BJ) and rev-vdW-DF2 are less sure here.", "r²SCAN+rVV10": 5.05, "HSE06-D3(BJ)": 4.63, "rev-vdW-DF2": 3.55, "RPBE": 2.36, "ωB97M-V": 5.13}, {"member": "ScF₃(100) at its fivefold site", "note": "[surface] + H(Me₂amd) → [vacancy] + ScF₂(Me₂amd) + HF. In r²SCAN+rVV10 the vacancy can heal by 0.5 eV. Its own record lists a doubt.", "r²SCAN+rVV10": 4.94, "HSE06-D3(BJ)": 5.36, "rev-vdW-DF2": 4.71, "RPBE": 4.66, "ωB97M-V": 4.98}, {"member": "ScF₃(100) at its sixfold site", "note": "[surface] + H(Me₂amd) → [vacancy] + ScF₂(Me₂amd) + HF. Its own record lists a doubt.", "r²SCAN+rVV10": 4.47, "HSE06-D3(BJ)": 4.91, "rev-vdW-DF2": 4.28, "RPBE": 4.29, "ωB97M-V": 4.48}, {"member": "SnF₄(001)", "note": "[surface] + H(Me₂amd) → [vacancy] + SnF₃(Me₂amd) + HF.", "r²SCAN+rVV10": 3.89, "HSE06-D3(BJ)": 3.34, "rev-vdW-DF2": 2.64, "RPBE": 1.06, "ωB97M-V": 3.65}, {"member": "SrF₂(111)", "note": "[surface] + H(Me₂amd) → [vacancy] + SrF(Me₂amd) + HF.", "r²SCAN+rVV10": 7.19, "HSE06-D3(BJ)": 6.98, "rev-vdW-DF2": 6.63, "RPBE": 5.56, "ωB97M-V": 7.24}, {"member": "YF₃(010)", "note": "[surface] + H(Me₂amd) → [vacancy] + YF₂(Me₂amd) + HF.", "r²SCAN+rVV10": 6.55, "HSE06-D3(BJ)": 5.89, "rev-vdW-DF2": 5.61, "RPBE": 3.68, "ωB97M-V": 6.64}, {"member": "ZnF₂(110)", "note": "[surface] + H(Me₂amd) → [vacancy] + ZnF(Me₂amd) + HF. In r²SCAN+rVV10 the vacancy can heal by 0.7 eV.", "r²SCAN+rVV10": 3.88, "HSE06-D3(BJ)": 3.4, "rev-vdW-DF2": 3.02, "RPBE": 1.86, "ωB97M-V": 3.72}, {"member": "ZnF₂(110) with one added ZnF₂ unit", "note": "[surface] + H(Me₂amd) → [vacancy] + ZnF(Me₂amd) + HF.", "r²SCAN+rVV10": 2.42, "HSE06-D3(BJ)": 1.97, "rev-vdW-DF2": 1.71, "RPBE": 0.76, "ωB97M-V": 2.27}, {"member": "amorphous AlF₃", "note": "[surface] + H(Me₂amd) → [vacancy] + AlF₂(Me₂amd) + HF. Its own record lists a doubt.", "r²SCAN+rVV10": 3.98, "HSE06-D3(BJ)": 3.45, "rev-vdW-DF2": 3.33, "RPBE": 2.18, "ωB97M-V": 3.8}, {"member": "amorphous AlOF", "note": "[surface] + H(Me₂amd) → [vacancy] + AlF₂(Me₂amd) + HF. It starts from a rebuilt surface, 0.21 eV below the prepared one in r²SCAN+rVV10, in which the Al atom has 4 F and 2 O as neighbours. An O and an F have also traded sites about 5 Å from that atom, which gives 0.05 eV of that gain. Around the vacancy, 1 of the surface's own O has changed site. That state's energy includes this, on which the methods can differ much. In r²SCAN+rVV10 the vacancy can heal by 0.8 eV. Its own record lists a doubt.", "r²SCAN+rVV10": 5.15, "HSE06-D3(BJ)": 4.76, "rev-vdW-DF2": 4.23, "RPBE": 2.54, "ωB97M-V": 5.01}, {"member": "amorphous Al₂O₃ with 7.2 F per nm²", "note": "[surface] + H(Me₂amd) → [vacancy] + AlF₂(Me₂amd) + HF. The whole face can rebuild to a lower form. Its own record lists a doubt.", "r²SCAN+rVV10": 2.91, "HSE06-D3(BJ)": 2.73, "rev-vdW-DF2": 2.4, "RPBE": 1.5, "ωB97M-V": 2.76}, {"member": "amorphous GaF₃", "note": "[surface] + H(Me₂amd) → [vacancy] + GaF₂(Me₂amd) + HF. In r²SCAN+rVV10 the vacancy can heal by 0.1 eV. Its own record lists a doubt.", "r²SCAN+rVV10": 2.37, "HSE06-D3(BJ)": 2.01, "rev-vdW-DF2": 1.78, "RPBE": 1.18, "ωB97M-V": 2.26}, {"member": "amorphous HfF₄", "note": "[surface] + H(Me₂amd) → [vacancy] + HfF₃(Me₂amd) + HF. Its own record lists a doubt.", "r²SCAN+rVV10": 3.19, "HSE06-D3(BJ)": 2.86, "rev-vdW-DF2": 2.47, "RPBE": 1.17, "ωB97M-V": 3.2}, {"member": "amorphous HfO₂ with 6.7 F per nm²", "note": "[surface] + H(Me₂amd) → [vacancy] + HfF₃(Me₂amd) + HF. It starts from a rebuilt surface, 0.21 eV below the prepared one in r²SCAN+rVV10, in which the Hf atom has 5 F and 1 O as neighbours. An O and an F beside that atom have traded sites. Around the vacancy, 1 of the surface's own O has changed site. That state's energy includes this, on which the methods can differ much. The whole face can rebuild to a lower form. Its own record lists a doubt.", "r²SCAN+rVV10": 4.72, "HSE06-D3(BJ)": 4.4, "rev-vdW-DF2": 3.87, "RPBE": 2.43, "ωB97M-V": 4.81}, {"member": "fluorinated anatase TiO₂(101), with 10.3 F per nm²", "note": "[surface] + H(Me₂amd) → [vacancy] + TiF₃(Me₂amd) + HF. Around the vacancy, 1 of the surface's own O has changed site. That state's energy includes this, on which the methods can differ much.", "r²SCAN+rVV10": 3.9, "HSE06-D3(BJ)": 3.88, "rev-vdW-DF2": 3.22, "RPBE": 1.8, "ωB97M-V": 3.88}, {"member": "fluorinated bixbyite In₂O₃(111), with 3.4 F per nm²", "note": "[surface] + H(Me₂amd) → [vacancy] + InF₂(Me₂amd) + HF.", "r²SCAN+rVV10": 5.88, "HSE06-D3(BJ)": 5.36, "rev-vdW-DF2": 4.83, "RPBE": 3.37, "ωB97M-V": 5.91}, {"member": "fluorinated monoclinic HfO₂(-111), with 18.3 F per nm²", "note": "[surface] + H(Me₂amd) → [vacancy] + HfF₃(Me₂amd) + HF. It starts from a rebuilt surface, 1.19 eV below the prepared one in r²SCAN+rVV10, in which the Hf atom has already come out onto the surface, 6.3 Å from its site, and has 6 F as neighbours. An O and an F have also traded sites 8 Å from that atom, which gives 0.2 eV of that gain. The whole face can rebuild to a lower form. Its own record lists a doubt.", "r²SCAN+rVV10": 2.97, "HSE06-D3(BJ)": 2.72, "rev-vdW-DF2": 2.43, "RPBE": 1.48, "ωB97M-V": 3.01}, {"member": "fluorinated monoclinic ZrO₂(-111), with 18.0 F per nm²", "note": "[surface] + H(Me₂amd) → [vacancy] + ZrF₃(Me₂amd) + HF. It starts from a rebuilt surface, 0.85 eV below the prepared one in r²SCAN+rVV10, in which the Zr atom has already come out onto the surface, 6.4 Å from its site, and has 6 F as neighbours. An O and an F have also traded sites 8 Å from that atom, which gives 0.2 eV of that gain. The whole face can rebuild to a lower form. Its own record lists a doubt.", "r²SCAN+rVV10": 2.96, "HSE06-D3(BJ)": 2.7, "rev-vdW-DF2": 2.43, "RPBE": 1.45, "ωB97M-V": 2.97}, {"member": "fluorinated rutile SnO₂(110), with 9.3 F per nm²", "note": "[surface] + H(Me₂amd) → [vacancy] + SnF₃(Me₂amd) + HF. Its own record lists a doubt.", "r²SCAN+rVV10": 5.29, "HSE06-D3(BJ)": 5.03, "rev-vdW-DF2": 4.06, "RPBE": 2.27, "ωB97M-V": 5.34}, {"member": "fluorinated wurtzite ZnO(10-10), with 11.9 F per nm²", "note": "[surface] + H(Me₂amd) → [vacancy] + ZnF(Me₂amd) + HF. Around the vacancy, 1 of the surface's own O has changed site. That state's energy includes this, on which the methods can differ much. The whole face can rebuild to a lower form.", "r²SCAN+rVV10": 2.62, "HSE06-D3(BJ)": 2.41, "rev-vdW-DF2": 2.14, "RPBE": 1.44, "ωB97M-V": 2.54}, {"member": "fluorinated α-Al₂O₃(0001), with 10.2 F per nm²", "note": "[surface] + H(Me₂amd) → [vacancy] + AlF₂(Me₂amd) + HF. It starts from a rebuilt surface, 0.97 eV below the prepared one in r²SCAN+rVV10, in which the Al atom has moved 5.5 Å and has 3 F and 3 O as neighbours. Its own record lists a doubt.", "r²SCAN+rVV10": 4.04, "HSE06-D3(BJ)": 3.81, "rev-vdW-DF2": 3.53, "RPBE": 2.61, "ωB97M-V": 3.91}, {"member": "fluorinated α-Al₂O₃(0001), with 15.3 F per nm²", "note": "[surface] + H(Me₂amd) → [vacancy] + AlF₂(Me₂amd) + HF. Its own record lists a doubt.", "r²SCAN+rVV10": 4.44, "HSE06-D3(BJ)": 4.12, "rev-vdW-DF2": 3.65, "RPBE": 2.19, "ωB97M-V": 4.27}, {"member": "fluorinated β-Ga₂O₃(010), with 11.6 F per nm²", "note": "[surface] + H(Me₂amd) → [vacancy] + GaF₂(Me₂amd) + HF. In r²SCAN+rVV10 the vacancy can heal by 1.2 eV. The whole face can rebuild to a lower form.", "r²SCAN+rVV10": 4.23, "HSE06-D3(BJ)": 3.58, "rev-vdW-DF2": 3.31, "RPBE": 1.7, "ωB97M-V": 4.18}, {"member": "α-AlF₃(01-12) at its fivefold site", "note": "[surface] + H(Me₂amd) → [vacancy] + AlF₂(Me₂amd) + HF. In r²SCAN+rVV10 the vacancy can heal by 0.7 eV.", "r²SCAN+rVV10": 5.28, "HSE06-D3(BJ)": 4.75, "rev-vdW-DF2": 4.4, "RPBE": 2.98, "ωB97M-V": 5.07}, {"member": "α-AlF₃(01-12) at its sixfold site", "note": "[surface] + H(Me₂amd) → [vacancy] + AlF₂(Me₂amd) + HF. In r²SCAN+rVV10 the vacancy can heal by 0.8 eV.", "r²SCAN+rVV10": 5.35, "HSE06-D3(BJ)": 4.82, "rev-vdW-DF2": 4.46, "RPBE": 3.07, "ωB97M-V": 5.13}, {"member": "α-AlF₃(01-12) with one added AlF₃ unit", "note": "[surface] + H(Me₂amd) → [vacancy] + AlF₂(Me₂amd) + HF.", "r²SCAN+rVV10": 3.1, "HSE06-D3(BJ)": 2.71, "rev-vdW-DF2": 2.49, "RPBE": 1.56, "ωB97M-V": 2.92}, {"member": "α-AlF₃(11-20)", "note": "[surface] + H(Me₂amd) → [vacancy] + AlF₂(Me₂amd) + HF. In r²SCAN+rVV10 the vacancy can heal by 0.9 eV.", "r²SCAN+rVV10": 3.87, "HSE06-D3(BJ)": 3.43, "rev-vdW-DF2": 3.16, "RPBE": 1.98, "ωB97M-V": 3.66}, {"member": "β-PbF₂(111)", "note": "[surface] + H(Me₂amd) → [vacancy] + PbF(Me₂amd) + HF. With a first anionic ligand this site rebuilds locally, which in three cases gained only 0.1 to 0.2 eV in r²SCAN+rVV10. The other methods probably differ mostly over that, and not over the exchange. The vacancy rebuilds likewise. The whole face can rebuild to a lower form. Its own record lists a doubt.", "r²SCAN+rVV10": 2.9, "HSE06-D3(BJ)": 3.22, "rev-vdW-DF2": 3.42, "RPBE": 3.23, "ωB97M-V": 2.99}, {"member": "β-ZrF₄(-111)", "note": "[surface] + H(Me₂amd) → [vacancy] + ZrF₃(Me₂amd) + HF.", "r²SCAN+rVV10": 3.04, "HSE06-D3(BJ)": 2.65, "rev-vdW-DF2": 2.36, "RPBE": 1.08, "ωB97M-V": 3.01}, {"member": "β-ZrF₄(100)", "note": "[surface] + H(Me₂amd) → [vacancy] + ZrF₃(Me₂amd) + HF.", "r²SCAN+rVV10": 3.75, "HSE06-D3(BJ)": 3.33, "rev-vdW-DF2": 2.9, "RPBE": 1.21, "ωB97M-V": 3.76}, {"member": "β-ZrF₄(100) with one added ZrF₄ unit", "note": "[surface] + H(Me₂amd) → [vacancy] + ZrF₃(Me₂amd) + HF. It starts from a rebuilt surface, 0.06 eV below the prepared one in r²SCAN+rVV10, in which the Zr atom has 6 F as neighbours. HSE06-D3(BJ), rev-vdW-DF2 and above all RPBE put the prepared surface below the rebuilt one, which shifts their values wherever only one side is rebuilt.", "r²SCAN+rVV10": 2.4, "HSE06-D3(BJ)": 1.77, "rev-vdW-DF2": 1.55, "ωB97M-V": 2.39}]}, {"quantity": "the energy of the whole removal from the bulk crystal, in eV", "methods_and_checks": ["A model of a step in thermal atomic layer etching. Materials and reagents are varied systematically, so this pair needn't be a known or workable etch. Each value is the energy of its equation's right side less the left, so a large positive one is a very unfavourable step. What isn't in square brackets is a gas. Each gas is the one written molecule, though some would condense or form dimers, as those of Al and Ga do strongly. Plane-wave PAW DFT, with no zero-point terms. Learned potentials proposed the structures, r²SCAN+rVV10 converged them, and any other method is a single point on those. RPBE has no dispersion term, so can put a state that dispersion binds, as it does a large adsorbed molecule, far too high. This sort missed our check against the temperatures at which chlorosilanes and TiCl₄ begin to etch fluoride powders, which tests only an order. Over 17 cases, the energy of an atom's whole removal from one flat face in r²SCAN+rVV10 put 28 of 38 like pairs (74%) in the measured order, where the mark was 75% and chance gives 50%. Those cases rest on seven slabs, and no other ligand or sort of surface was tested. With two or more ligands on the atom, one search alone can miss a far lower form. "], "members": [{"member": "BaF₂(111)", "note": "[Ba's share of the crystal] + H(Me₂amd) → BaF(Me₂amd) + HF. It doesn't depend on the face.", "r²SCAN+rVV10": 4.68, "HSE06-D3(BJ)": 4.6, "rev-vdW-DF2": 4.33, "RPBE": 3.54, "ωB97M-V": 4.76}, {"member": "CaF₂(111)", "note": "[Ca's share of the crystal] + H(Me₂amd) → CaF(Me₂amd) + HF. It doesn't depend on the face.", "r²SCAN+rVV10": 4.87, "HSE06-D3(BJ)": 4.75, "rev-vdW-DF2": 4.42, "RPBE": 3.57, "ωB97M-V": 4.81}, {"member": "CdF₂(111)", "note": "[Cd's share of the crystal] + H(Me₂amd) → CdF(Me₂amd) + HF. It doesn't depend on the face.", "r²SCAN+rVV10": 3.16, "HSE06-D3(BJ)": 2.76, "rev-vdW-DF2": 2.43, "RPBE": 1.55, "ωB97M-V": 3.05}, {"member": "CrF₃(01-12) at its fivefold site", "note": "[Cr's share of the crystal] + H(Me₂amd) → CrF₂(Me₂amd) + HF. It doesn't depend on the face. Its own record lists a doubt.", "r²SCAN+rVV10": 3.42, "HSE06-D3(BJ)": 3.04, "rev-vdW-DF2": 2.51, "RPBE": 1.59, "ωB97M-V": 3.41}, {"member": "GaF₃(01-12) at its fivefold site", "note": "[Ga's share of the crystal] + H(Me₂amd) → GaF₂(Me₂amd) + HF. It doesn't depend on the face.", "r²SCAN+rVV10": 2.19, "HSE06-D3(BJ)": 1.76, "rev-vdW-DF2": 1.54, "RPBE": 0.63, "ωB97M-V": 2.03}, {"member": "GaF₃(01-12) at its sixfold site", "note": "[Ga's share of the crystal] + H(Me₂amd) → GaF₂(Me₂amd) + HF. It doesn't depend on the face.", "r²SCAN+rVV10": 2.19, "HSE06-D3(BJ)": 1.76, "rev-vdW-DF2": 1.54, "RPBE": 0.63, "ωB97M-V": 2.03}, {"member": "HfF₄(-111)", "note": "[Hf's share of the crystal] + H(Me₂amd) → HfF₃(Me₂amd) + HF. It doesn't depend on the face.", "r²SCAN+rVV10": 2.92, "HSE06-D3(BJ)": 2.52, "rev-vdW-DF2": 2.22, "RPBE": 0.94, "ωB97M-V": 2.92}, {"member": "HfF₄(100)", "note": "[Hf's share of the crystal] + H(Me₂amd) → HfF₃(Me₂amd) + HF. It doesn't depend on the face.", "r²SCAN+rVV10": 2.92, "HSE06-D3(BJ)": 2.52, "rev-vdW-DF2": 2.22, "RPBE": 0.94, "ωB97M-V": 2.92}, {"member": "HfF₄(100) with one added HfF₄ unit", "note": "[Hf's share of the crystal] + H(Me₂amd) → HfF₃(Me₂amd) + HF. It doesn't depend on the face.", "r²SCAN+rVV10": 2.92, "HSE06-D3(BJ)": 2.52, "rev-vdW-DF2": 2.22, "RPBE": 0.94, "ωB97M-V": 2.92}, {"member": "InF₃(01-12)", "note": "[In's share of the crystal] + H(Me₂amd) → InF₂(Me₂amd) + HF. It doesn't depend on the face.", "r²SCAN+rVV10": 2.9, "HSE06-D3(BJ)": 2.52, "rev-vdW-DF2": 2.23, "RPBE": 1.43, "ωB97M-V": 2.74}, {"member": "LaF₃(0001)", "note": "[La's share of the crystal] + H(Me₂amd) → LaF₂(Me₂amd) + HF. It doesn't depend on the face.", "r²SCAN+rVV10": 4.97, "HSE06-D3(BJ)": 4.7, "rev-vdW-DF2": 4.34, "RPBE": 2.93, "ωB97M-V": 5.08}, {"member": "LiF(100)", "note": "[Li's share of the crystal] + H(Me₂amd) → Li(Me₂amd) + HF. It doesn't depend on the face.", "r²SCAN+rVV10": 3.44, "HSE06-D3(BJ)": 3.5, "rev-vdW-DF2": 3.2, "RPBE": 2.8, "ωB97M-V": 3.39}, {"member": "MgF₂(110)", "note": "[Mg's share of the crystal] + H(Me₂amd) → MgF(Me₂amd) + HF. It doesn't depend on the face.", "r²SCAN+rVV10": 4.29, "HSE06-D3(BJ)": 4.11, "rev-vdW-DF2": 3.8, "RPBE": 3.09, "ωB97M-V": 4.13}, {"member": "NiF₂(110)", "note": "[Ni's share of the crystal] + H(Me₂amd) → NiF(Me₂amd) + HF. It doesn't depend on the face.", "r²SCAN+rVV10": 3.09, "HSE06-D3(BJ)": 2.82, "rev-vdW-DF2": 2.03, "RPBE": 1.27, "ωB97M-V": 3.14}, {"member": "ScF₃(100) at its fivefold site", "note": "[Sc's share of the crystal] + H(Me₂amd) → ScF₂(Me₂amd) + HF. It doesn't depend on the face. Its own record lists a doubt.", "r²SCAN+rVV10": 3.66, "HSE06-D3(BJ)": 3.53, "rev-vdW-DF2": 3.2, "RPBE": 2.57, "ωB97M-V": 3.68}, {"member": "ScF₃(100) at its sixfold site", "note": "[Sc's share of the crystal] + H(Me₂amd) → ScF₂(Me₂amd) + HF. It doesn't depend on the face. Its own record lists a doubt.", "r²SCAN+rVV10": 3.66, "HSE06-D3(BJ)": 3.53, "rev-vdW-DF2": 3.2, "RPBE": 2.57, "ωB97M-V": 3.68}, {"member": "SnF₄(001)", "note": "[Sn's share of the crystal] + H(Me₂amd) → SnF₃(Me₂amd) + HF. It doesn't depend on the face.", "r²SCAN+rVV10": 1.46, "HSE06-D3(BJ)": 1.04, "rev-vdW-DF2": 0.83, "RPBE": -0.11, "ωB97M-V": 1.31}, {"member": "SrF₂(111)", "note": "[Sr's share of the crystal] + H(Me₂amd) → SrF(Me₂amd) + HF. It doesn't depend on the face.", "r²SCAN+rVV10": 5.03, "HSE06-D3(BJ)": 4.91, "rev-vdW-DF2": 4.61, "RPBE": 3.8, "ωB97M-V": 5.0}, {"member": "YF₃(010)", "note": "[Y's share of the crystal] + H(Me₂amd) → YF₂(Me₂amd) + HF. It doesn't depend on the face.", "r²SCAN+rVV10": 4.81, "HSE06-D3(BJ)": 4.42, "rev-vdW-DF2": 4.13, "RPBE": 2.78, "ωB97M-V": 4.8}, {"member": "ZnF₂(110)", "note": "[Zn's share of the crystal] + H(Me₂amd) → ZnF(Me₂amd) + HF. It doesn't depend on the face.", "r²SCAN+rVV10": 2.71, "HSE06-D3(BJ)": 2.39, "rev-vdW-DF2": 2.09, "RPBE": 1.31, "ωB97M-V": 2.59}, {"member": "ZnF₂(110) with one added ZnF₂ unit", "note": "[Zn's share of the crystal] + H(Me₂amd) → ZnF(Me₂amd) + HF. It doesn't depend on the face.", "r²SCAN+rVV10": 2.71, "HSE06-D3(BJ)": 2.39, "rev-vdW-DF2": 2.09, "RPBE": 1.31, "ωB97M-V": 2.59}, {"member": "α-AlF₃(01-12) at its fivefold site", "note": "[Al's share of the crystal] + H(Me₂amd) → AlF₂(Me₂amd) + HF. It doesn't depend on the face.", "r²SCAN+rVV10": 3.02, "HSE06-D3(BJ)": 2.66, "rev-vdW-DF2": 2.47, "RPBE": 1.56, "ωB97M-V": 2.86}, {"member": "α-AlF₃(01-12) at its sixfold site", "note": "[Al's share of the crystal] + H(Me₂amd) → AlF₂(Me₂amd) + HF. It doesn't depend on the face.", "r²SCAN+rVV10": 3.02, "HSE06-D3(BJ)": 2.66, "rev-vdW-DF2": 2.47, "RPBE": 1.56, "ωB97M-V": 2.86}, {"member": "α-AlF₃(01-12) with one added AlF₃ unit", "note": "[Al's share of the crystal] + H(Me₂amd) → AlF₂(Me₂amd) + HF. It doesn't depend on the face.", "r²SCAN+rVV10": 3.02, "HSE06-D3(BJ)": 2.66, "rev-vdW-DF2": 2.47, "RPBE": 1.56, "ωB97M-V": 2.86}, {"member": "α-AlF₃(11-20)", "note": "[Al's share of the crystal] + H(Me₂amd) → AlF₂(Me₂amd) + HF. It doesn't depend on the face.", "r²SCAN+rVV10": 3.02, "HSE06-D3(BJ)": 2.66, "rev-vdW-DF2": 2.47, "RPBE": 1.56, "ωB97M-V": 2.86}, {"member": "β-PbF₂(111)", "note": "[Pb's share of the crystal] + H(Me₂amd) → PbF(Me₂amd) + HF. It doesn't depend on the face. Its own record lists a doubt.", "r²SCAN+rVV10": 2.64, "HSE06-D3(BJ)": 2.48, "rev-vdW-DF2": 2.39, "RPBE": 1.7, "ωB97M-V": 2.62}, {"member": "β-ZrF₄(-111)", "note": "[Zr's share of the crystal] + H(Me₂amd) → ZrF₃(Me₂amd) + HF. It doesn't depend on the face.", "r²SCAN+rVV10": 2.89, "HSE06-D3(BJ)": 2.52, "rev-vdW-DF2": 2.23, "RPBE": 0.94, "ωB97M-V": 2.89}, {"member": "β-ZrF₄(100)", "note": "[Zr's share of the crystal] + H(Me₂amd) → ZrF₃(Me₂amd) + HF. It doesn't depend on the face.", "r²SCAN+rVV10": 2.89, "HSE06-D3(BJ)": 2.52, "rev-vdW-DF2": 2.23, "RPBE": 0.94, "ωB97M-V": 2.89}, {"member": "β-ZrF₄(100) with one added ZrF₄ unit", "note": "[Zr's share of the crystal] + H(Me₂amd) → ZrF₃(Me₂amd) + HF. It doesn't depend on the face.", "r²SCAN+rVV10": 2.89, "HSE06-D3(BJ)": 2.52, "rev-vdW-DF2": 2.23, "RPBE": 0.94, "ωB97M-V": 2.89}], "agreement": {"margin": 0.03, "all methods but RPBE": {"on_each_member's_sign": {"agree": 29, "disagree": 0}, "on_each_pair's_order": {"agree": 316, "disagree": 43, "too_close_to_tell": 47}}, "all methods": {"on_each_member's_sign": {"agree": 28, "disagree": 1}, "on_each_pair's_order": {"agree": 290, "disagree": 72, "too_close_to_tell": 44}}, "HSE06-D3(BJ) against r²SCAN+rVV10": {"on_each_member's_sign": {"agree": 29, "disagree": 0}, "on_each_pair's_order": {"agree": 368, "disagree": 5, "too_close_to_tell": 33}, "mean_difference": -0.297, "mean_absolute_difference_as_percent_of_the_mean_size": 9.2, "mean_absolute_difference_in_changes_between_members_as_percent_of_their_mean_size": 14.4}, "rev-vdW-DF2 against r²SCAN+rVV10": {"on_each_member's_sign": {"agree": 29, "disagree": 0}, "on_each_pair's_order": {"agree": 343, "disagree": 29, "too_close_to_tell": 34}, "mean_difference": -0.595, "mean_absolute_difference_as_percent_of_the_mean_size": 18.1, "mean_absolute_difference_in_changes_between_members_as_percent_of_their_mean_size": 19.2}, "ωB97M-V against r²SCAN+rVV10": {"on_each_member's_sign": {"agree": 29, "disagree": 0}, "on_each_pair's_order": {"agree": 346, "disagree": 14, "too_close_to_tell": 46}, "mean_difference": -0.0579, "mean_absolute_difference_as_percent_of_the_mean_size": 2.3, "mean_absolute_difference_in_changes_between_members_as_percent_of_their_mean_size": 10.0}, "RPBE against r²SCAN+rVV10": {"on_each_member's_sign": {"agree": 28, "disagree": 1}, "on_each_pair's_order": {"agree": 323, "disagree": 42, "too_close_to_tell": 41}, "mean_difference": -1.54, "mean_absolute_difference_as_percent_of_the_mean_size": 46.7, "mean_absolute_difference_in_changes_between_members_as_percent_of_their_mean_size": 43.9}}}]}